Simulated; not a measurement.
{"formula": "MgTi3Pd12", "space_group": "P4/mmm", "property": "relaxed structure and formation energy", "method": {"name": "r²SCAN", "program": "dft", "known_error": "On alloys and other crystals with few anions or none in our tests, it missed measured formation enthalpies by 0.05 eV per atom and volumes by 1.5% on average. Its competing phases and elements may have used any of our builds. Put on one zero, their energies agreed within 0.13 meV per atom in nine of ten, but about one magnetic run in fifty ended in another state."}, "notes": ["A learned potential took the relaxation's first steps, and DFT finished it. No distortion of lower symmetry was looked for, except any that an order of spins or orbitals brings, so the crystal may be unstable against one.", "The hull is built from a list of measured and predicted phases of these elements, in the same method. Most of those were relaxed by a learned potential and then loosely by DFT, which in a few left the potential's cell as it was.", "In our tests the cohesive energies of 22 transition metals missed by 0.4 eV per atom on average, and a compound carries its elements' errors in proportion.", "The states at the Fermi level are averaged over about 0.1 eV.", "A label such as Ti1 counts that element's sites, in the structure's order.", "The formation energy is relative to hcp Mg, ω-Ti (lower in r²SCAN than its usual form) and fcc Pd (ferromagnetic in r²SCAN, unlike the real metal; the moments lower that metal by about 10 meV per Pd atom).", "Our list of phases has no other structure of this formula, so none was compared."], "values": {"formation_energy_eV_per_atom": -0.633, "energy_above_hull_meV_per_atom": 0, "cohesive_energy_eV_per_atom": 4.69, "band_gap_eV": 0.0, "states_at_fermi_level_per_eV_per_atom": 0.43, "unenhanced_sommerfeld_coefficient_mJ_per_K2_per_mol_of_atoms": 1.02, "density_g_per_cm3": 10.08, "volume_Å3_per_atom": 14.88, "magnetic_order": "none", "dimensions_of_bonding": 3, "is_polar": false, "nearest_neighbours_Å": {"Ti–Pd": 2.66, "Pd–Pd": 2.74, "Mg–Pd": 2.76}, "neighbours": {"Mg": "12 Pd (4 at 2.76 and 8 at 2.82 Å) [cuboctahedron]", "Ti1 and Ti2": "12 Pd at 2.66 to 2.83 Å [cuboctahedron]", "Pd1": "4 Mg at 2.76 Å and 8 Pd at 2.82 Å [cuboctahedron]", "Pd2 and Pd3": "8 Pd at 2.74 Å and 4 Ti at 2.76 Å [cuboctahedron]", "Pd4": "2 Ti at 2.66 Å, 8 Pd (2 at 2.74, 4 at 2.76 and 2 at 2.82 Å) and 2 Mg at 2.82 Å [cuboctahedron]", "Pd5": "4 Ti (2 at 2.74 and 2 at 2.83 Å) and 8 Pd (4 at 2.74 and 4 at 2.76 Å) [cuboctahedron]"}, "shortest_distances_of_other_pairs_Å": {"Mg–Ti": 3.84, "Mg–Mg": 3.9, "Ti–Ti": 3.9}, "lowest_mixture_of_other_formulas": [{"formula": "MgTi2Pd9", "space_group": "P4/mmm", "share_of_atoms": 0.75, "formation_energy_eV_per_atom": -0.618, "structure_is_from": "Alexandria"}, {"formula": "TiPd3", "space_group": "P6_3/mmc", "share_of_atoms": 0.25, "formation_energy_eV_per_atom": -0.658, "structure_is_from": "the Materials Project"}], "energy_above_that_mixture_meV_per_atom": -5}, "structure": {"cell": {"a": 3.902, "c": 15.635}, "sites": [["Mg", "1a", 0, 0, 0], ["Ti", "1b", 0, 0, 0.5], ["Ti", "2g", 0, 0, 0.2458], ["Pd", "1c", 0.5, 0.5, 0], ["Pd", "1d", 0.5, 0.5, 0.5], ["Pd", "2h", 0.5, 0.5, 0.2536], ["Pd", "4i", 0, 0.5, 0.1304], ["Pd", "4i", 0, 0.5, 0.377]], "relaxed_in": "r²SCAN", "before_relaxation": {"source": "a calculated one from the Alexandria database", "space_group": "P4/mmm", "cell": {"a": 3.94, "c": 15.713}, "sites": [["Mg", "1a", 0, 0, 0], ["Ti", "1b", 0, 0, 0.5], ["Ti", "2g", 0, 0, 0.2458], ["Pd", "1c", 0.5, 0.5, 0], ["Pd", "1d", 0.5, 0.5, 0.5], ["Pd", "2h", 0.5, 0.5, 0.2535], ["Pd", "4i", 0, 0.5, 0.1302], ["Pd", "4i", 0, 0.5, 0.3769]]}}, "notes_on_the_results": {"notes": ["The relaxed crystal is itself among the listed phases, one from Alexandria.", "No lower state came from starting with parallel or opposed spins."]}, "run_times": {"relaxation_and_ground_state": ["The learned potential PET-MAD, first guess at the structure, which DFT may not use (16 atoms): 10 s on 4 vCPUs (AMD EPYC).", "r²SCAN single point, 5 runs (16 atoms): from 19 s (243 k-points, light settings) to 26 s (256 k-points, light settings) on 4 vCPUs (Intel Xeon), summing to 1.8 min.", "r²SCAN single point, 9 runs: from 6 s (16 atoms, 243 k-points, spin-polarised, light settings) to 95 s (32 atoms, 128 k-points, spin-polarised, light settings) on 16 vCPUs, summing to 3.6 min.", "r²SCAN relaxation (16 atoms, 196 k-points, 5 steps): 16 s on 16 vCPUs (Intel Xeon).", "r²SCAN single point with band energies (16 atoms, 196 k-points, bands at 111 k-points): 11 s on 16 vCPUs (AMD EPYC).", "Together these used 74 vCPU-minutes."]}}